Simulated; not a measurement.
{"series": "Core levels after adsorption of BuOH on the metals, nitrides and oxides that meet in selective deposition", "what_changes": "the surface", "about": "These values are gathered from the members' own records, and the series may have further members that aren't given here. A pair of members is compared in the methods that have both. The methods disagree on it if two put it in opposite orders, each by more than any stated margin, and it's otherwise too close to tell if one is within that margin. Signs are counted likewise. A percentage is null where the mean size is within the margin. Agreement between methods doesn't show that they're right.", "quantities": [{"quantity": "O 1s binding energy from the Fermi level, in eV", "methods_and_checks": ["Plane-wave PAW DFT in VASP 6.6.1, as the difference of total energies with and without a core hole, corrected on a surface for the hole's periodic images. Each functional takes the same structure, which r²SCAN+rVV10 in our DFT code relaxed, mostly from a learned potential's proposal. Each element's binding energies are tied to one measured line, so the functionals' agreement on their size shows little, and it's their changes between members that test them. The runs have a frozen core, and on our test molecules r²SCAN's 2p shifts of Al, Si, P and S were on average 6 to 7% larger than all-electron PySCF's, by up to 0.6 eV, and some metals' were off by as large a share or more. A small shift whose initial- and final-state parts nearly cancel can be off by a larger one. A member with unlike atoms of an element gives the sort that its note names. Unless the quantity names an element, that atom can be of another element from one member to the next, as the one that binds comes first. Outside metals each face has its own zero, its vacuum level, so a change of binding energy between faces includes that of their potentials, and spectra wouldn't show it as it stands. Members can differ in their site and coverage, and their own records have the known errors."], "members": [{"member": "bare Cu(111)", "note": "1s of O in BuOH, bonded to H and C, and to Cu of the surface; its sort is unchecked against measurements", "r²SCAN": 532.87, "RPBE": 532.84, "PBEsol": 532.83}, {"member": "bare Co(0001)", "note": "1s of O in BuOH, bonded to H and C, and to Co of the surface; its sort is unchecked against measurements", "r²SCAN": 533.03, "RPBE": 533.04, "PBEsol": 533.03}, {"member": "bare Ru(0001)", "note": "1s of O in BuOH, bonded to H and C, and to Ru of the surface; its sort is unchecked against measurements", "r²SCAN": 532.96, "RPBE": 532.91, "PBEsol": 532.93}, {"member": "Ru(0001), with a quarter layer of O in hcp hollows (2×2)", "note": "1s of O in BuOH, bonded to H and C, and to Ru of the surface; its sort is unchecked against measurements", "r²SCAN": 532.87, "RPBE": 532.86, "PBEsol": 532.87}, {"member": "bare Mo(110)", "note": "1s of O in BuOH, bonded to H and C, and to Mo of the surface; its sort is unchecked against measurements", "r²SCAN": 533.51, "RPBE": 533.44, "PBEsol": 533.47}, {"member": "Mo(110), with half a layer of O in threefold hollows (2×1)", "note": "1s of O in BuOH, bonded to H and C, and to 2 Mo of the surface; its sort is unchecked against measurements", "r²SCAN": 533.64, "RPBE": 533.59, "PBEsol": 533.63}, {"member": "bare W(110)", "note": "1s of O in BuOH, bonded to H and C, and to W of the surface; its sort is unchecked against measurements", "r²SCAN": 533.51, "RPBE": 533.49, "PBEsol": 533.54}, {"member": "bare TiN(100)", "note": "1s of O in BuOH, bonded to H and C, and to Ti of the surface; its own record has a doubt; its sort is unchecked against measurements. With a hole in every cell the work function is under 2 eV, so the species probably draws too many electrons.", "r²SCAN": 534.31, "RPBE": 534.16, "PBEsol": 534.16}], "agreement": {"margin": 0.1, "all methods": {"on_each_member's_sign": {"agree": 8, "disagree": 0}, "on_each_pair's_order": {"agree": 22, "disagree": 0, "too_close_to_tell": 6}}, "RPBE against r²SCAN": {"on_each_member's_sign": {"agree": 8, "disagree": 0}, "on_each_pair's_order": {"agree": 22, "disagree": 0, "too_close_to_tell": 6}, "mean_difference": -0.0462, "mean_absolute_difference_as_percent_of_the_mean_size": 0.0, "mean_absolute_difference_in_changes_between_members_as_percent_of_their_mean_size": 9.5}, "PBEsol against r²SCAN": {"on_each_member's_sign": {"agree": 8, "disagree": 0}, "on_each_pair's_order": {"agree": 22, "disagree": 0, "too_close_to_tell": 6}, "mean_difference": -0.03, "mean_absolute_difference_as_percent_of_the_mean_size": 0.0, "mean_absolute_difference_in_changes_between_members_as_percent_of_their_mean_size": 10.0}}}, {"quantity": "shift from free BuOH's O bonded to H and C, in eV", "methods_and_checks": ["Plane-wave PAW DFT in VASP 6.6.1, as the difference of total energies with and without a core hole, corrected on a surface for the hole's periodic images. Each functional takes the same structure, which r²SCAN+rVV10 in our DFT code relaxed, mostly from a learned potential's proposal. Each element's binding energies are tied to one measured line, so the functionals' agreement on their size shows little, and it's their changes between members that test them. The runs have a frozen core, and on our test molecules r²SCAN's 2p shifts of Al, Si, P and S were on average 6 to 7% larger than all-electron PySCF's, by up to 0.6 eV, and some metals' were off by as large a share or more. A small shift whose initial- and final-state parts nearly cancel can be off by a larger one. A member with unlike atoms of an element gives the sort that its note names. Unless the quantity names an element, that atom can be of another element from one member to the next, as the one that binds comes first. Outside metals each face has its own zero, its vacuum level, so a change of binding energy between faces includes that of their potentials, and spectra wouldn't show it as it stands. Members can differ in their site and coverage, and their own records have the known errors."], "members": [{"member": "bare Cu(111)", "note": "1s of O in BuOH, bonded to H and C, and to Cu of the surface; counted from free BuOH's O bonded to H and C; its sort is unchecked against measurements", "r²SCAN": -0.93, "RPBE": -1.15, "PBEsol": -0.96}, {"member": "bare Co(0001)", "note": "1s of O in BuOH, bonded to H and C, and to Co of the surface; counted from free BuOH's O bonded to H and C; its sort is unchecked against measurements", "r²SCAN": -0.6, "RPBE": -0.78, "PBEsol": -0.57}, {"member": "bare Ru(0001)", "note": "1s of O in BuOH, bonded to H and C, and to Ru of the surface; counted from free BuOH's O bonded to H and C; its sort is unchecked against measurements", "r²SCAN": -0.63, "RPBE": -0.82, "PBEsol": -0.6}, {"member": "Ru(0001), with a quarter layer of O in hcp hollows (2×2)", "note": "1s of O in BuOH, bonded to H and C, and to Ru of the surface; counted from free BuOH's O bonded to H and C; its sort is unchecked against measurements", "r²SCAN": -0.56, "RPBE": -0.71, "PBEsol": -0.53}, {"member": "bare Mo(110)", "note": "1s of O in BuOH, bonded to H and C, and to Mo of the surface; counted from free BuOH's O bonded to H and C; its sort is unchecked against measurements", "r²SCAN": -0.5, "RPBE": -0.71, "PBEsol": -0.49}, {"member": "Mo(110), with half a layer of O in threefold hollows (2×1)", "note": "1s of O in BuOH, bonded to H and C, and to 2 Mo of the surface; counted from free BuOH's O bonded to H and C; its sort is unchecked against measurements", "r²SCAN": 0.09, "RPBE": -0.11, "PBEsol": 0.08}, {"member": "bare W(110)", "note": "1s of O in BuOH, bonded to H and C, and to W of the surface; counted from free BuOH's O bonded to H and C; its sort is unchecked against measurements", "r²SCAN": -0.21, "RPBE": -0.42, "PBEsol": -0.25}, {"member": "bare TiN(100)", "note": "1s of O in BuOH, bonded to H and C, and to Ti of the surface; counted from free BuOH's O bonded to H and C; its own record has a doubt; its sort is unchecked against measurements. With a hole in every cell the work function is under 2 eV, so the species probably draws too many electrons.", "r²SCAN": -1.63, "RPBE": -1.81, "PBEsol": -1.64}, {"member": "β-Si₃N₄(0001) with 6.0 NH₂ and 6.0 NH per nm²", "note": "1s of O in BuOH (which has no bond to the surface), bonded to H and C; counted from free BuOH's O bonded to H and C; its sort is unchecked against measurements", "r²SCAN": -2.52, "HSE06": -2.54, "PBEsol": -2.56}, {"member": "hydroxylated α-Al₂O₃(0001), with 15.3 bridging OH per nm²", "note": "1s of O in BuOH (which has no bond to the surface), bonded to H and C; counted from free BuOH's O bonded to H and C", "r²SCAN": -1.93, "HSE06": -1.95, "PBEsol": -1.95}, {"member": "hydroxylated monoclinic HfO₂(-111), with 2.3 terminal OH and 2.3 bridging OH per nm²", "note": "1s of O in BuOH, bonded to H and C, and to Hf of the surface; counted from free BuOH's O bonded to H and C; its sort is unchecked against measurements", "r²SCAN": -0.71, "HSE06": -0.7, "PBEsol": -0.77}, {"member": "amorphous SiO₂ with 4.1 OH per nm²", "note": "1s of O in BuOH (which has no bond to the surface), bonded to H and C; counted from free BuOH's O bonded to H and C; its sort is unchecked against measurements", "r²SCAN": -0.18, "HSE06": -0.19, "PBEsol": -0.23}, {"member": "α-cristobalite SiO₂(101) with 4.9 single silanols per nm²", "note": "1s of O in BuOH (which has no bond to the surface), bonded to H and C; counted from free BuOH's O bonded to H and C; its sort is unchecked against measurements", "r²SCAN": 0.13, "HSE06": 0.13, "PBEsol": 0.11}, {"member": "α-cristobalite SiO₂(101) with 2.4 OSiMe₃ and 2.4 OH per nm²", "note": "1s of O in BuOH (which has no bond to the surface), bonded to H and C; counted from free BuOH's O bonded to H and C; its sort is unchecked against measurements", "r²SCAN": -1.18, "HSE06": -1.19, "PBEsol": -1.22}], "agreement": {"margin": 0.1, "all methods": {"on_each_member's_sign": {"agree": 13, "disagree": 0, "too_close_to_tell": 1}, "on_each_pair's_order": {"agree": 83, "disagree": 0, "too_close_to_tell": 8}}, "PBEsol against r²SCAN": {"on_each_member's_sign": {"agree": 13, "disagree": 0, "too_close_to_tell": 1}, "on_each_pair's_order": {"agree": 83, "disagree": 0, "too_close_to_tell": 8}, "mean_difference": -0.0157, "mean_absolute_difference_as_percent_of_the_mean_size": 3.6, "mean_absolute_difference_in_changes_between_members_as_percent_of_their_mean_size": 4.1}, "RPBE against r²SCAN": {"on_each_member's_sign": {"agree": 7, "disagree": 0, "too_close_to_tell": 1}, "on_each_pair's_order": {"agree": 23, "disagree": 0, "too_close_to_tell": 5}, "mean_difference": -0.192, "mean_absolute_difference_as_percent_of_the_mean_size": 29.9, "mean_absolute_difference_in_changes_between_members_as_percent_of_their_mean_size": 4.6}, "HSE06 against r²SCAN": {"on_each_member's_sign": {"agree": 6, "disagree": 0}, "on_each_pair's_order": {"agree": 15, "disagree": 0}, "mean_difference": -0.00833, "mean_absolute_difference_as_percent_of_the_mean_size": 1.1, "mean_absolute_difference_in_changes_between_members_as_percent_of_their_mean_size": 1.1}}}, {"quantity": "C 1s binding energy from the Fermi level, in eV", "methods_and_checks": ["Plane-wave PAW DFT in VASP 6.6.1, as the difference of total energies with and without a core hole, corrected on a surface for the hole's periodic images. Each functional takes the same structure, which r²SCAN+rVV10 in our DFT code relaxed, mostly from a learned potential's proposal. Each element's binding energies are tied to one measured line, so the functionals' agreement on their size shows little, and it's their changes between members that test them. The runs have a frozen core, and on our test molecules r²SCAN's 2p shifts of Al, Si, P and S were on average 6 to 7% larger than all-electron PySCF's, by up to 0.6 eV, and some metals' were off by as large a share or more. A small shift whose initial- and final-state parts nearly cancel can be off by a larger one. A member with unlike atoms of an element gives the sort that its note names. Unless the quantity names an element, that atom can be of another element from one member to the next, as the one that binds comes first. Outside metals each face has its own zero, its vacuum level, so a change of binding energy between faces includes that of their potentials, and spectra wouldn't show it as it stands. Members can differ in their site and coverage, and their own records have the known errors."], "members": [{"member": "bare Cu(111)", "note": "1s of C in BuOH, bonded to 2 H, O and C; its sort is unchecked against measurements", "r²SCAN": 286.51, "RPBE": 286.46, "PBEsol": 286.37}, {"member": "bare Co(0001)", "note": "1s of C in BuOH, bonded to 2 H, O and C; its sort is unchecked against measurements", "r²SCAN": 286.46, "RPBE": 286.43, "PBEsol": 286.35}, {"member": "bare Ru(0001)", "note": "1s of C in BuOH, bonded to 2 H, O and C; its sort is unchecked against measurements", "r²SCAN": 286.41, "RPBE": 286.32, "PBEsol": 286.25}, {"member": "Ru(0001), with a quarter layer of O in hcp hollows (2×2)", "note": "1s of C in BuOH, bonded to 2 H, O and C; its sort is unchecked against measurements", "r²SCAN": 286.19, "RPBE": 286.16, "PBEsol": 286.08}, {"member": "bare Mo(110)", "note": "1s of C in BuOH, bonded to 2 H, O and C; its sort is unchecked against measurements", "r²SCAN": 286.82, "RPBE": 286.71, "PBEsol": 286.66}, {"member": "Mo(110), with half a layer of O in threefold hollows (2×1)", "note": "1s of C in BuOH, bonded to 2 H, O and C; its sort is unchecked against measurements", "r²SCAN": 286.61, "RPBE": 286.53, "PBEsol": 286.48}, {"member": "bare W(110)", "note": "1s of C in BuOH, bonded to 2 H, O and C; its sort is unchecked against measurements", "r²SCAN": 286.7, "RPBE": 286.63, "PBEsol": 286.6}, {"member": "bare TiN(100)", "note": "1s of C in BuOH, bonded to 2 H, O and C; its own record has a doubt; its sort is unchecked against measurements. With a hole in every cell the work function is under 2 eV, so the species probably draws too many electrons.", "r²SCAN": 287.99, "RPBE": 287.79, "PBEsol": 287.76}], "agreement": {"margin": 0.1, "all methods": {"on_each_member's_sign": {"agree": 8, "disagree": 0}, "on_each_pair's_order": {"agree": 21, "disagree": 0, "too_close_to_tell": 7}}, "RPBE against r²SCAN": {"on_each_member's_sign": {"agree": 8, "disagree": 0}, "on_each_pair's_order": {"agree": 21, "disagree": 0, "too_close_to_tell": 7}, "mean_difference": -0.0825, "mean_absolute_difference_as_percent_of_the_mean_size": 0.0, "mean_absolute_difference_in_changes_between_members_as_percent_of_their_mean_size": 11.1}, "PBEsol against r²SCAN": {"on_each_member's_sign": {"agree": 8, "disagree": 0}, "on_each_pair's_order": {"agree": 22, "disagree": 0, "too_close_to_tell": 6}, "mean_difference": -0.142, "mean_absolute_difference_as_percent_of_the_mean_size": 0.0, "mean_absolute_difference_in_changes_between_members_as_percent_of_their_mean_size": 8.5}}}, {"quantity": "shift from free BuOH's C bonded to 2 H, O and C, in eV", "methods_and_checks": ["Plane-wave PAW DFT in VASP 6.6.1, as the difference of total energies with and without a core hole, corrected on a surface for the hole's periodic images. Each functional takes the same structure, which r²SCAN+rVV10 in our DFT code relaxed, mostly from a learned potential's proposal. Each element's binding energies are tied to one measured line, so the functionals' agreement on their size shows little, and it's their changes between members that test them. The runs have a frozen core, and on our test molecules r²SCAN's 2p shifts of Al, Si, P and S were on average 6 to 7% larger than all-electron PySCF's, by up to 0.6 eV, and some metals' were off by as large a share or more. A small shift whose initial- and final-state parts nearly cancel can be off by a larger one. A member with unlike atoms of an element gives the sort that its note names. Unless the quantity names an element, that atom can be of another element from one member to the next, as the one that binds comes first. Outside metals each face has its own zero, its vacuum level, so a change of binding energy between faces includes that of their potentials, and spectra wouldn't show it as it stands. Members can differ in their site and coverage, and their own records have the known errors."], "members": [{"member": "bare Cu(111)", "note": "1s of C in BuOH, bonded to 2 H, O and C; counted from free BuOH's C bonded to 2 H, O and C; its sort is unchecked against measurements", "r²SCAN": -0.73, "RPBE": -0.93, "PBEsol": -0.81}, {"member": "bare Co(0001)", "note": "1s of C in BuOH, bonded to 2 H, O and C; counted from free BuOH's C bonded to 2 H, O and C; its sort is unchecked against measurements", "r²SCAN": -0.62, "RPBE": -0.79, "PBEsol": -0.65}, {"member": "bare Ru(0001)", "note": "1s of C in BuOH, bonded to 2 H, O and C; counted from free BuOH's C bonded to 2 H, O and C; its sort is unchecked against measurements", "r²SCAN": -0.63, "RPBE": -0.81, "PBEsol": -0.68}, {"member": "Ru(0001), with a quarter layer of O in hcp hollows (2×2)", "note": "1s of C in BuOH, bonded to 2 H, O and C; counted from free BuOH's C bonded to 2 H, O and C; its sort is unchecked against measurements", "r²SCAN": -0.69, "RPBE": -0.81, "PBEsol": -0.71}, {"member": "bare Mo(110)", "note": "1s of C in BuOH, bonded to 2 H, O and C; counted from free BuOH's C bonded to 2 H, O and C; its sort is unchecked against measurements", "r²SCAN": -0.64, "RPBE": -0.84, "PBEsol": -0.7}, {"member": "Mo(110), with half a layer of O in threefold hollows (2×1)", "note": "1s of C in BuOH, bonded to 2 H, O and C; counted from free BuOH's C bonded to 2 H, O and C; its sort is unchecked against measurements", "r²SCAN": -0.39, "RPBE": -0.56, "PBEsol": -0.46}, {"member": "bare W(110)", "note": "1s of C in BuOH, bonded to 2 H, O and C; counted from free BuOH's C bonded to 2 H, O and C; its sort is unchecked against measurements", "r²SCAN": -0.47, "RPBE": -0.68, "PBEsol": -0.59}, {"member": "bare TiN(100)", "note": "1s of C in BuOH, bonded to 2 H, O and C; counted from free BuOH's C bonded to 2 H, O and C; its own record has a doubt; its sort is unchecked against measurements. With a hole in every cell the work function is under 2 eV, so the species probably draws too many electrons.", "r²SCAN": -1.39, "RPBE": -1.58, "PBEsol": -1.43}, {"member": "β-Si₃N₄(0001) with 6.0 NH₂ and 6.0 NH per nm²", "note": "1s of C in BuOH (which has no bond to the surface), bonded to 2 H, O and C; counted from free BuOH's C bonded to 2 H, O and C; its sort is unchecked against measurements", "r²SCAN": -1.6, "HSE06": -1.61, "PBEsol": -1.64}, {"member": "hydroxylated α-Al₂O₃(0001), with 15.3 bridging OH per nm²", "note": "1s of C in BuOH (which has no bond to the surface), bonded to 2 H, O and C; counted from free BuOH's C bonded to 2 H, O and C", "r²SCAN": -1.05, "HSE06": -1.05, "PBEsol": -1.09}, {"member": "hydroxylated monoclinic HfO₂(-111), with 2.3 terminal OH and 2.3 bridging OH per nm²", "note": "1s of C in BuOH, bonded to 2 H, O and C; counted from free BuOH's C bonded to 2 H, O and C; its sort is unchecked against measurements", "r²SCAN": -0.26, "HSE06": -0.24, "PBEsol": -0.34}, {"member": "amorphous SiO₂ with 4.1 OH per nm²", "note": "1s of C in BuOH (which has no bond to the surface), bonded to 2 H, O and C; counted from free BuOH's C bonded to 2 H, O and C; its sort is unchecked against measurements", "r²SCAN": -0.14, "HSE06": -0.14, "PBEsol": -0.21}, {"member": "α-cristobalite SiO₂(101) with 4.9 single silanols per nm²", "note": "1s of C in BuOH (which has no bond to the surface), bonded to 2 H, O and C; counted from free BuOH's C bonded to 2 H, O and C; its sort is unchecked against measurements", "r²SCAN": 0.19, "HSE06": 0.19, "PBEsol": 0.14}, {"member": "α-cristobalite SiO₂(101) with 2.4 OSiMe₃ and 2.4 OH per nm²", "note": "1s of C in BuOH (which has no bond to the surface), bonded to 2 H, O and C; counted from free BuOH's C bonded to 2 H, O and C; its sort is unchecked against measurements", "r²SCAN": -1.08, "HSE06": -1.08, "PBEsol": -1.14}], "agreement": {"margin": 0.1, "all methods": {"on_each_member's_sign": {"agree": 14, "disagree": 0}, "on_each_pair's_order": {"agree": 77, "disagree": 0, "too_close_to_tell": 14}}, "PBEsol against r²SCAN": {"on_each_member's_sign": {"agree": 14, "disagree": 0}, "on_each_pair's_order": {"agree": 78, "disagree": 0, "too_close_to_tell": 13}, "mean_difference": -0.0579, "mean_absolute_difference_as_percent_of_the_mean_size": 8.2, "mean_absolute_difference_in_changes_between_members_as_percent_of_their_mean_size": 5.2}, "RPBE against r²SCAN": {"on_each_member's_sign": {"agree": 8, "disagree": 0}, "on_each_pair's_order": {"agree": 18, "disagree": 0, "too_close_to_tell": 10}, "mean_difference": -0.18, "mean_absolute_difference_as_percent_of_the_mean_size": 25.9, "mean_absolute_difference_in_changes_between_members_as_percent_of_their_mean_size": 10.3}, "HSE06 against r²SCAN": {"on_each_member's_sign": {"agree": 6, "disagree": 0}, "on_each_pair's_order": {"agree": 13, "disagree": 0, "too_close_to_tell": 2}, "mean_difference": 0.00167, "mean_absolute_difference_as_percent_of_the_mean_size": 0.7, "mean_absolute_difference_in_changes_between_members_as_percent_of_their_mean_size": 1.2}}}, {"quantity": "shift from free BuOH's C bonded to 2 H and 2 C, in eV", "methods_and_checks": ["Plane-wave PAW DFT in VASP 6.6.1, as the difference of total energies with and without a core hole, corrected on a surface for the hole's periodic images. Each functional takes the same structure, which r²SCAN+rVV10 in our DFT code relaxed, mostly from a learned potential's proposal. Each element's binding energies are tied to one measured line, so the functionals' agreement on their size shows little, and it's their changes between members that test them. The runs have a frozen core, and on our test molecules r²SCAN's 2p shifts of Al, Si, P and S were on average 6 to 7% larger than all-electron PySCF's, by up to 0.6 eV, and some metals' were off by as large a share or more. A small shift whose initial- and final-state parts nearly cancel can be off by a larger one. A member with unlike atoms of an element gives the sort that its note names. Unless the quantity names an element, that atom can be of another element from one member to the next, as the one that binds comes first. Outside metals each face has its own zero, its vacuum level, so a change of binding energy between faces includes that of their potentials, and spectra wouldn't show it as it stands. Members can differ in their site and coverage, and their own records have the known errors."], "members": [{"member": "bare Cu(111)", "note": "1s of C in BuOH, bonded to 2 H and 2 C; counted from free BuOH's C bonded to 2 H and 2 C (the mean of 2 such atoms, at 290.44 eV in r²SCAN, which lie from 290.39 to 290.48); its own record has a doubt; its sort is unchecked against measurements. With a hole in every cell the work function is under 2 eV, so the species probably draws too many electrons.", "r²SCAN": -0.77, "RPBE": -0.93, "PBEsol": -0.84}, {"member": "bare Co(0001)", "note": "1s of C in BuOH, bonded to 2 H and 2 C; counted from free BuOH's C bonded to 2 H and 2 C (the mean of 2 such atoms, at 290.44 eV in r²SCAN, which lie from 290.39 to 290.48); its own record has a doubt; its sort is unchecked against measurements. With a hole in every cell the work function is under 2 eV, so the species probably draws too many electrons.", "r²SCAN": -0.47, "RPBE": -0.61, "PBEsol": -0.5}, {"member": "bare Ru(0001)", "note": "1s of C in BuOH, bonded to 2 H and 2 C; counted from free BuOH's C bonded to 2 H and 2 C (the mean of 2 such atoms, at 290.44 eV in r²SCAN, which lie from 290.39 to 290.48); its sort is unchecked against measurements", "r²SCAN": -0.76, "RPBE": -0.92, "PBEsol": -0.81}, {"member": "Ru(0001), with a quarter layer of O in hcp hollows (2×2)", "note": "1s of C in BuOH, bonded to 2 H and 2 C; counted from free BuOH's C bonded to 2 H and 2 C (the mean of 2 such atoms, at 290.44 eV in r²SCAN, which lie from 290.39 to 290.48); its own record has a doubt; its sort is unchecked against measurements. With a hole in every cell the work function is under 2 eV, so the species probably draws too many electrons.", "r²SCAN": -0.62, "RPBE": -0.67, "PBEsol": -0.64}, {"member": "bare Mo(110)", "note": "1s of C in BuOH, bonded to 2 H and 2 C; counted from free BuOH's C bonded to 2 H and 2 C (the mean of 2 such atoms, at 290.44 eV in r²SCAN, which lie from 290.39 to 290.48); its sort is unchecked against measurements", "r²SCAN": -0.63, "RPBE": -0.79, "PBEsol": -0.67}, {"member": "Mo(110), with half a layer of O in threefold hollows (2×1)", "note": "1s of C in BuOH, bonded to 2 H and 2 C; counted from free BuOH's C bonded to 2 H and 2 C (the mean of 2 such atoms, at 290.44 eV in r²SCAN, which lie from 290.39 to 290.48); its own record has a doubt; its sort is unchecked against measurements. With a hole in every cell the work function is under 2 eV, so the species probably draws too many electrons.", "r²SCAN": -0.23, "RPBE": -0.22, "PBEsol": -0.23}, {"member": "bare W(110)", "note": "1s of C in BuOH, bonded to 2 H and 2 C; counted from free BuOH's C bonded to 2 H and 2 C (the mean of 2 such atoms, at 290.44 eV in r²SCAN, which lie from 290.39 to 290.48); its sort is unchecked against measurements", "r²SCAN": -0.47, "RPBE": -0.64, "PBEsol": -0.57}, {"member": "bare TiN(100)", "note": "1s of C in BuOH, bonded to 2 H and 2 C; counted from free BuOH's C bonded to 2 H and 2 C (the mean of 2 such atoms, at 290.44 eV in r²SCAN, which lie from 290.39 to 290.48); its own record has a doubt; its sort is unchecked against measurements. With a hole in every cell the work function is under 2 eV, so the species probably draws too many electrons.", "r²SCAN": -1.2, "RPBE": -1.38, "PBEsol": -1.25}, {"member": "β-Si₃N₄(0001) with 6.0 NH₂ and 6.0 NH per nm²", "note": "1s of C in BuOH (which has no bond to the surface), bonded to 2 H and 2 C; counted from free BuOH's C bonded to 2 H and 2 C (the mean of 2 such atoms, at 290.44 eV in r²SCAN, which lie from 290.39 to 290.48); its sort is unchecked against measurements", "r²SCAN": -1.22, "HSE06": -1.22, "PBEsol": -1.26}, {"member": "hydroxylated α-Al₂O₃(0001), with 15.3 bridging OH per nm²", "note": "1s of C in BuOH (which has no bond to the surface), bonded to 2 H and 2 C; counted from free BuOH's C bonded to 2 H and 2 C (the mean of 2 such atoms, at 290.44 eV in r²SCAN, which lie from 290.39 to 290.48)", "r²SCAN": -0.88, "HSE06": -0.89, "PBEsol": -0.94}, {"member": "hydroxylated monoclinic HfO₂(-111), with 2.3 terminal OH and 2.3 bridging OH per nm²", "note": "1s of C in BuOH, bonded to 2 H and 2 C; counted from free BuOH's C bonded to 2 H and 2 C (the mean of 2 such atoms, at 290.44 eV in r²SCAN, which lie from 290.39 to 290.48); its sort is unchecked against measurements", "r²SCAN": 0.04, "HSE06": 0.06, "PBEsol": -0.03}, {"member": "amorphous SiO₂ with 4.1 OH per nm²", "note": "1s of C in BuOH (which has no bond to the surface), bonded to 2 H and 2 C; counted from free BuOH's C bonded to 2 H and 2 C (the mean of 2 such atoms, at 290.44 eV in r²SCAN, which lie from 290.39 to 290.48); its sort is unchecked against measurements", "r²SCAN": -0.73, "HSE06": -0.74, "PBEsol": -0.8}, {"member": "α-cristobalite SiO₂(101) with 4.9 single silanols per nm²", "note": "1s of C in BuOH (which has no bond to the surface), bonded to 2 H and 2 C; counted from free BuOH's C bonded to 2 H and 2 C (the mean of 2 such atoms, at 290.44 eV in r²SCAN, which lie from 290.39 to 290.48); its sort is unchecked against measurements", "r²SCAN": -0.17, "HSE06": -0.17, "PBEsol": -0.23}, {"member": "α-cristobalite SiO₂(101) with 2.4 OSiMe₃ and 2.4 OH per nm²", "note": "1s of C in BuOH (which has no bond to the surface), bonded to 2 H and 2 C; counted from free BuOH's C bonded to 2 H and 2 C (the mean of 2 such atoms, at 290.44 eV in r²SCAN, which lie from 290.39 to 290.48); its sort is unchecked against measurements", "r²SCAN": -1.03, "HSE06": -1.04, "PBEsol": -1.08}], "agreement": {"margin": 0.1, "all methods": {"on_each_member's_sign": {"agree": 13, "disagree": 0, "too_close_to_tell": 1}, "on_each_pair's_order": {"agree": 79, "disagree": 0, "too_close_to_tell": 12}}, "PBEsol against r²SCAN": {"on_each_member's_sign": {"agree": 13, "disagree": 0, "too_close_to_tell": 1}, "on_each_pair's_order": {"agree": 80, "disagree": 0, "too_close_to_tell": 11}, "mean_difference": -0.0507, "mean_absolute_difference_as_percent_of_the_mean_size": 7.7, "mean_absolute_difference_in_changes_between_members_as_percent_of_their_mean_size": 6.4}, "RPBE against r²SCAN": {"on_each_member's_sign": {"agree": 8, "disagree": 0}, "on_each_pair's_order": {"agree": 23, "disagree": 0, "too_close_to_tell": 5}, "mean_difference": -0.126, "mean_absolute_difference_as_percent_of_the_mean_size": 20.0, "mean_absolute_difference_in_changes_between_members_as_percent_of_their_mean_size": 21.7}, "HSE06 against r²SCAN": {"on_each_member's_sign": {"agree": 5, "disagree": 0, "too_close_to_tell": 1}, "on_each_pair's_order": {"agree": 15, "disagree": 0}, "mean_difference": -0.00167, "mean_absolute_difference_as_percent_of_the_mean_size": 1.2, "mean_absolute_difference_in_changes_between_members_as_percent_of_their_mean_size": 2.1}}}, {"quantity": "shift from free BuOH's C bonded to 3 H and C, in eV", "methods_and_checks": ["Plane-wave PAW DFT in VASP 6.6.1, as the difference of total energies with and without a core hole, corrected on a surface for the hole's periodic images. Each functional takes the same structure, which r²SCAN+rVV10 in our DFT code relaxed, mostly from a learned potential's proposal. Each element's binding energies are tied to one measured line, so the functionals' agreement on their size shows little, and it's their changes between members that test them. The runs have a frozen core, and on our test molecules r²SCAN's 2p shifts of Al, Si, P and S were on average 6 to 7% larger than all-electron PySCF's, by up to 0.6 eV, and some metals' were off by as large a share or more. A small shift whose initial- and final-state parts nearly cancel can be off by a larger one. A member with unlike atoms of an element gives the sort that its note names. Unless the quantity names an element, that atom can be of another element from one member to the next, as the one that binds comes first. Outside metals each face has its own zero, its vacuum level, so a change of binding energy between faces includes that of their potentials, and spectra wouldn't show it as it stands. Members can differ in their site and coverage, and their own records have the known errors."], "members": [{"member": "bare Cu(111)", "note": "1s of C in BuOH, bonded to 3 H and C; counted from free BuOH's C bonded to 3 H and C; its own record has a doubt; its sort is unchecked against measurements. With a hole in every cell the work function is under 2 eV, so the species probably draws too many electrons.", "r²SCAN": -0.93, "RPBE": -1.08, "PBEsol": -0.98}, {"member": "bare Co(0001)", "note": "1s of C in BuOH, bonded to 3 H and C; counted from free BuOH's C bonded to 3 H and C; its own record has a doubt; its sort is unchecked against measurements. With a hole in every cell the work function is under 2 eV, so the species probably draws too many electrons.", "r²SCAN": -0.66, "RPBE": -0.78, "PBEsol": -0.69}, {"member": "bare Ru(0001)", "note": "1s of C in BuOH, bonded to 3 H and C; counted from free BuOH's C bonded to 3 H and C; its sort is unchecked against measurements", "r²SCAN": -0.94, "RPBE": -1.09, "PBEsol": -0.98}, {"member": "Ru(0001), with a quarter layer of O in hcp hollows (2×2)", "note": "1s of C in BuOH, bonded to 3 H and C; counted from free BuOH's C bonded to 3 H and C; its own record has a doubt; its sort is unchecked against measurements. With a hole in every cell the work function is under 2 eV, so the species probably draws too many electrons.", "r²SCAN": -0.74, "RPBE": -0.81, "PBEsol": -0.78}, {"member": "bare Mo(110)", "note": "1s of C in BuOH, bonded to 3 H and C; counted from free BuOH's C bonded to 3 H and C; its own record has a doubt; its sort is unchecked against measurements. With a hole in every cell the work function is under 2 eV, so the species probably draws too many electrons.", "r²SCAN": -0.92, "RPBE": -1.07, "PBEsol": -0.94}, {"member": "Mo(110), with half a layer of O in threefold hollows (2×1)", "note": "1s of C in BuOH, bonded to 3 H and C; counted from free BuOH's C bonded to 3 H and C; its own record has a doubt; its sort is unchecked against measurements. With a hole in every cell the work function is under 2 eV, so the species probably draws too many electrons.", "r²SCAN": -0.3, "RPBE": -0.28, "PBEsol": -0.25}, {"member": "bare W(110)", "note": "1s of C in BuOH, bonded to 3 H and C; counted from free BuOH's C bonded to 3 H and C; its own record has a doubt; its sort is unchecked against measurements. With a hole in every cell the work function is under 2 eV, so the species probably draws too many electrons.", "r²SCAN": -0.73, "RPBE": -0.89, "PBEsol": -0.81}, {"member": "bare TiN(100)", "note": "1s of C in BuOH, bonded to 3 H and C; counted from free BuOH's C bonded to 3 H and C; its own record has a doubt; its sort is unchecked against measurements. With a hole in every cell the work function is under 2 eV, so the species probably draws too many electrons.", "r²SCAN": -1.44, "RPBE": -1.63, "PBEsol": -1.49}, {"member": "β-Si₃N₄(0001) with 6.0 NH₂ and 6.0 NH per nm²", "note": "1s of C in BuOH (which has no bond to the surface), bonded to 3 H and C; counted from free BuOH's C bonded to 3 H and C; its sort is unchecked against measurements", "r²SCAN": -1.23, "HSE06": -1.23, "PBEsol": -1.29}, {"member": "hydroxylated α-Al₂O₃(0001), with 15.3 bridging OH per nm²", "note": "1s of C in BuOH (which has no bond to the surface), bonded to 3 H and C; counted from free BuOH's C bonded to 3 H and C", "r²SCAN": -0.74, "HSE06": -0.73, "PBEsol": -0.79}, {"member": "hydroxylated monoclinic HfO₂(-111), with 2.3 terminal OH and 2.3 bridging OH per nm²", "note": "1s of C in BuOH, bonded to 3 H and C; counted from free BuOH's C bonded to 3 H and C; its sort is unchecked against measurements", "r²SCAN": -0.16, "HSE06": -0.15, "PBEsol": -0.24}, {"member": "amorphous SiO₂ with 4.1 OH per nm²", "note": "1s of C in BuOH (which has no bond to the surface), bonded to 3 H and C; counted from free BuOH's C bonded to 3 H and C; its sort is unchecked against measurements", "r²SCAN": -0.99, "HSE06": -0.99, "PBEsol": -1.05}, {"member": "α-cristobalite SiO₂(101) with 4.9 single silanols per nm²", "note": "1s of C in BuOH (which has no bond to the surface), bonded to 3 H and C; counted from free BuOH's C bonded to 3 H and C; its sort is unchecked against measurements", "r²SCAN": -0.15, "HSE06": -0.15, "PBEsol": -0.19}, {"member": "α-cristobalite SiO₂(101) with 2.4 OSiMe₃ and 2.4 OH per nm²", "note": "1s of C in BuOH (which has no bond to the surface), bonded to 3 H and C; counted from free BuOH's C bonded to 3 H and C; its sort is unchecked against measurements", "r²SCAN": -0.76, "HSE06": -0.76, "PBEsol": -0.81}], "agreement": {"margin": 0.1, "all methods": {"on_each_member's_sign": {"agree": 14, "disagree": 0}, "on_each_pair's_order": {"agree": 72, "disagree": 0, "too_close_to_tell": 19}}, "PBEsol against r²SCAN": {"on_each_member's_sign": {"agree": 14, "disagree": 0}, "on_each_pair's_order": {"agree": 72, "disagree": 0, "too_close_to_tell": 19}, "mean_difference": -0.0429, "mean_absolute_difference_as_percent_of_the_mean_size": 6.5, "mean_absolute_difference_in_changes_between_members_as_percent_of_their_mean_size": 7.4}, "RPBE against r²SCAN": {"on_each_member's_sign": {"agree": 8, "disagree": 0}, "on_each_pair's_order": {"agree": 22, "disagree": 0, "too_close_to_tell": 6}, "mean_difference": -0.121, "mean_absolute_difference_as_percent_of_the_mean_size": 15.2, "mean_absolute_difference_in_changes_between_members_as_percent_of_their_mean_size": 19.8}, "HSE06 against r²SCAN": {"on_each_member's_sign": {"agree": 6, "disagree": 0}, "on_each_pair's_order": {"agree": 13, "disagree": 0, "too_close_to_tell": 2}, "mean_difference": 0.00333, "mean_absolute_difference_as_percent_of_the_mean_size": 0.5, "mean_absolute_difference_in_changes_between_members_as_percent_of_their_mean_size": 1.0}}}, {"quantity": "shift from the substrate's own line, of a surface atom that the species has changed, in eV", "methods_and_checks": ["Plane-wave PAW DFT in VASP 6.6.1, as the difference of total energies with and without a core hole, corrected on a surface for the hole's periodic images. Each functional takes the same structure, which r²SCAN+rVV10 in our DFT code relaxed, mostly from a learned potential's proposal. Each element's binding energies are tied to one measured line, so the functionals' agreement on their size shows little, and it's their changes between members that test them. The runs have a frozen core, and on our test molecules r²SCAN's 2p shifts of Al, Si, P and S were on average 6 to 7% larger than all-electron PySCF's, by up to 0.6 eV, and some metals' were off by as large a share or more. A small shift whose initial- and final-state parts nearly cancel can be off by a larger one. A member with unlike atoms of an element gives the sort that its note names. Unless the quantity names an element, that atom can be of another element from one member to the next, as the one that binds comes first. Outside metals each face has its own zero, its vacuum level, so a change of binding energy between faces includes that of their potentials, and spectra wouldn't show it as it stands. Members can differ in their site and coverage, and their own records have the known errors."], "members": [{"member": "bare Cu(111)", "note": "2p3/2 of surface Cu bonded to 9 Cu, and to O of the species; its sort is unchecked against measurements", "r²SCAN": -0.37, "RPBE": -0.37, "PBEsol": -0.37}, {"member": "bare Co(0001)", "note": "2p3/2 of surface Co bonded to 9 Co, and to O of the species; its own record has a doubt; its sort is unchecked against measurements", "r²SCAN": -0.11, "RPBE": -0.15, "PBEsol": -0.14}, {"member": "bare Ru(0001)", "note": "3d5/2 of surface Ru bonded to 9 Ru, and to O of the species; its sort is unchecked against measurements", "r²SCAN": -0.17, "RPBE": -0.18, "PBEsol": -0.14}, {"member": "Ru(0001), with a quarter layer of O in hcp hollows (2×2)", "note": "3d5/2 of surface Ru bonded to 9 Ru, and to O of the species; its sort is unchecked against measurements", "r²SCAN": -0.31, "RPBE": -0.29, "PBEsol": -0.25}, {"member": "bare Mo(110)", "note": "3d5/2 of surface Mo bonded to 10 Mo, and to O of the species; its sort is unchecked against measurements", "r²SCAN": 0.02, "RPBE": -0.02, "PBEsol": 0.0}, {"member": "Mo(110), with half a layer of O in threefold hollows (2×1)", "note": "3d5/2 of surface Mo bonded to O and 10 Mo, and to O of the species; its sort is unchecked against measurements", "r²SCAN": 0.3, "RPBE": 0.25, "PBEsol": 0.25}, {"member": "bare W(110)", "note": "4f7/2 of surface W bonded to 10 W, and to O of the species; its sort is unchecked against measurements", "r²SCAN": 0.04, "RPBE": 0.03, "PBEsol": 0.05}, {"member": "bare TiN(100)", "note": "2p3/2 of surface Ti bonded to 5 N, and to O of the species; its sort is unchecked against measurements", "r²SCAN": 0.16, "RPBE": 0.12, "PBEsol": 0.13}, {"member": "hydroxylated monoclinic HfO₂(-111), with 2.3 terminal OH and 2.3 bridging OH per nm²", "note": "4f7/2 of surface Hf bonded to 6 O, and to O of the species; its sort is unchecked against measurements", "r²SCAN": 0.15, "HSE06": 0.17, "PBEsol": 0.14}], "agreement": {"margin": 0.1, "all methods": {"on_each_member's_sign": {"agree": 7, "disagree": 0, "too_close_to_tell": 2}, "on_each_pair's_order": {"agree": 30, "disagree": 0, "too_close_to_tell": 6}}, "PBEsol against r²SCAN": {"on_each_member's_sign": {"agree": 7, "disagree": 0, "too_close_to_tell": 2}, "on_each_pair's_order": {"agree": 30, "disagree": 0, "too_close_to_tell": 6}, "mean_difference": -0.00444, "mean_absolute_difference_as_percent_of_the_mean_size": 14.7, "mean_absolute_difference_in_changes_between_members_as_percent_of_their_mean_size": 14.8}, "RPBE against r²SCAN": {"on_each_member's_sign": {"agree": 6, "disagree": 0, "too_close_to_tell": 2}, "on_each_pair's_order": {"agree": 24, "disagree": 0, "too_close_to_tell": 4}, "mean_difference": -0.0212, "mean_absolute_difference_as_percent_of_the_mean_size": 14.2, "mean_absolute_difference_in_changes_between_members_as_percent_of_their_mean_size": 10.4}}}, {"quantity": "O 1s binding energy from the clean face's vacuum level, in eV", "methods_and_checks": ["Plane-wave PAW DFT in VASP 6.6.1, as the difference of total energies with and without a core hole, corrected on a surface for the hole's periodic images. Each functional takes the same structure, which r²SCAN+rVV10 in our DFT code relaxed, mostly from a learned potential's proposal. Each element's binding energies are tied to one measured line, so the functionals' agreement on their size shows little, and it's their changes between members that test them. The runs have a frozen core, and on our test molecules r²SCAN's 2p shifts of Al, Si, P and S were on average 6 to 7% larger than all-electron PySCF's, by up to 0.6 eV, and some metals' were off by as large a share or more. A small shift whose initial- and final-state parts nearly cancel can be off by a larger one. A member with unlike atoms of an element gives the sort that its note names. Unless the quantity names an element, that atom can be of another element from one member to the next, as the one that binds comes first. Outside metals each face has its own zero, its vacuum level, so a change of binding energy between faces includes that of their potentials, and spectra wouldn't show it as it stands. Members can differ in their site and coverage, and their own records have the known errors."], "members": [{"member": "β-Si₃N₄(0001) with 6.0 NH₂ and 6.0 NH per nm²", "note": "1s of O in BuOH (which has no bond to the surface), bonded to H and C; its sort is unchecked against measurements", "r²SCAN": 536.12, "HSE06": 536.1, "PBEsol": 536.15}, {"member": "hydroxylated α-Al₂O₃(0001), with 15.3 bridging OH per nm²", "note": "1s of O in BuOH (which has no bond to the surface), bonded to H and C", "r²SCAN": 536.71, "HSE06": 536.69, "PBEsol": 536.75}, {"member": "hydroxylated monoclinic HfO₂(-111), with 2.3 terminal OH and 2.3 bridging OH per nm²", "note": "1s of O in BuOH, bonded to H and C, and to Hf of the surface; its sort is unchecked against measurements", "r²SCAN": 537.94, "HSE06": 537.94, "PBEsol": 537.94}, {"member": "amorphous SiO₂ with 4.1 OH per nm²", "note": "1s of O in BuOH (which has no bond to the surface), bonded to H and C; its sort is unchecked against measurements", "r²SCAN": 538.46, "HSE06": 538.45, "PBEsol": 538.48}, {"member": "α-cristobalite SiO₂(101) with 4.9 single silanols per nm²", "note": "1s of O in BuOH (which has no bond to the surface), bonded to H and C; its sort is unchecked against measurements", "r²SCAN": 538.77, "HSE06": 538.76, "PBEsol": 538.82}, {"member": "α-cristobalite SiO₂(101) with 2.4 OSiMe₃ and 2.4 OH per nm²", "note": "1s of O in BuOH (which has no bond to the surface), bonded to H and C; its sort is unchecked against measurements", "r²SCAN": 537.46, "HSE06": 537.44, "PBEsol": 537.49}], "agreement": {"margin": 0.1, "all methods": {"on_each_member's_sign": {"agree": 6, "disagree": 0}, "on_each_pair's_order": {"agree": 15, "disagree": 0}}, "HSE06 against r²SCAN": {"on_each_member's_sign": {"agree": 6, "disagree": 0}, "on_each_pair's_order": {"agree": 15, "disagree": 0}, "mean_difference": -0.0133, "mean_absolute_difference_as_percent_of_the_mean_size": 0.0, "mean_absolute_difference_in_changes_between_members_as_percent_of_their_mean_size": 0.7}, "PBEsol against r²SCAN": {"on_each_member's_sign": {"agree": 6, "disagree": 0}, "on_each_pair's_order": {"agree": 15, "disagree": 0}, "mean_difference": 0.0283, "mean_absolute_difference_as_percent_of_the_mean_size": 0.0, "mean_absolute_difference_in_changes_between_members_as_percent_of_their_mean_size": 1.6}}}, {"quantity": "C 1s binding energy from the clean face's vacuum level, in eV", "methods_and_checks": ["Plane-wave PAW DFT in VASP 6.6.1, as the difference of total energies with and without a core hole, corrected on a surface for the hole's periodic images. Each functional takes the same structure, which r²SCAN+rVV10 in our DFT code relaxed, mostly from a learned potential's proposal. Each element's binding energies are tied to one measured line, so the functionals' agreement on their size shows little, and it's their changes between members that test them. The runs have a frozen core, and on our test molecules r²SCAN's 2p shifts of Al, Si, P and S were on average 6 to 7% larger than all-electron PySCF's, by up to 0.6 eV, and some metals' were off by as large a share or more. A small shift whose initial- and final-state parts nearly cancel can be off by a larger one. A member with unlike atoms of an element gives the sort that its note names. Unless the quantity names an element, that atom can be of another element from one member to the next, as the one that binds comes first. Outside metals each face has its own zero, its vacuum level, so a change of binding energy between faces includes that of their potentials, and spectra wouldn't show it as it stands. Members can differ in their site and coverage, and their own records have the known errors."], "members": [{"member": "β-Si₃N₄(0001) with 6.0 NH₂ and 6.0 NH per nm²", "note": "1s of C in BuOH (which has no bond to the surface), bonded to 2 H, O and C; its sort is unchecked against measurements", "r²SCAN": 290.49, "HSE06": 290.52, "PBEsol": 290.46}, {"member": "hydroxylated α-Al₂O₃(0001), with 15.3 bridging OH per nm²", "note": "1s of C in BuOH (which has no bond to the surface), bonded to 2 H, O and C", "r²SCAN": 291.04, "HSE06": 291.07, "PBEsol": 291.01}, {"member": "hydroxylated monoclinic HfO₂(-111), with 2.3 terminal OH and 2.3 bridging OH per nm²", "note": "1s of C in BuOH, bonded to 2 H, O and C; its sort is unchecked against measurements", "r²SCAN": 291.82, "HSE06": 291.89, "PBEsol": 291.76}, {"member": "amorphous SiO₂ with 4.1 OH per nm²", "note": "1s of C in BuOH (which has no bond to the surface), bonded to 2 H, O and C; its sort is unchecked against measurements", "r²SCAN": 291.94, "HSE06": 291.98, "PBEsol": 291.89}, {"member": "α-cristobalite SiO₂(101) with 4.9 single silanols per nm²", "note": "1s of C in BuOH (which has no bond to the surface), bonded to 2 H, O and C; its sort is unchecked against measurements", "r²SCAN": 292.27, "HSE06": 292.32, "PBEsol": 292.24}, {"member": "α-cristobalite SiO₂(101) with 2.4 OSiMe₃ and 2.4 OH per nm²", "note": "1s of C in BuOH (which has no bond to the surface), bonded to 2 H, O and C; its sort is unchecked against measurements", "r²SCAN": 291.01, "HSE06": 291.04, "PBEsol": 290.96}], "agreement": {"margin": 0.1, "all methods": {"on_each_member's_sign": {"agree": 6, "disagree": 0}, "on_each_pair's_order": {"agree": 13, "disagree": 0, "too_close_to_tell": 2}}, "HSE06 against r²SCAN": {"on_each_member's_sign": {"agree": 6, "disagree": 0}, "on_each_pair's_order": {"agree": 13, "disagree": 0, "too_close_to_tell": 2}, "mean_difference": 0.0417, "mean_absolute_difference_as_percent_of_the_mean_size": 0.0, "mean_absolute_difference_in_changes_between_members_as_percent_of_their_mean_size": 2.2}, "PBEsol against r²SCAN": {"on_each_member's_sign": {"agree": 6, "disagree": 0}, "on_each_pair's_order": {"agree": 14, "disagree": 0, "too_close_to_tell": 1}, "mean_difference": -0.0417, "mean_absolute_difference_as_percent_of_the_mean_size": 0.0, "mean_absolute_difference_in_changes_between_members_as_percent_of_their_mean_size": 1.8}}}]}